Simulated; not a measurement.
{"formula": "KInHfTe3", "space_group": "P2_1/m", "property": "Bader charges", "method": {"name": "r²SCAN+rVV10, with Bader's analysis of the density", "program": "our DFT code", "known_error": "In our tests on over 100 crystals, our DFT code's and VASP's mean charges of an element differed by 0.01 e in the median, and by about 0.3 e at most, in perchlorates, where our DFT code's match a calculation with all the electrons."}, "notes": ["Sites are numbered by element in the order of the structure's list, and are given only where an element's atoms differ by 0.05 e or more.", "A Bader charge is not an oxidation state: in a salt it's usually smaller, and in an alloy it also counts how the atoms share the space.", "Our own script averages the atoms' charges, and gives any maximum of the density on a bond between two like atoms of a non-metal or metalloid to those atoms.", "The values leave out spin–orbit coupling."], "caution": "The crystal's structure or ground state is in some doubt; see the notes after the results.", "values": {"mean_charges_e": {"K": 0.79, "In": 0.49, "Hf": 1.84, "Te": -1.04}, "charges_of_unlike_sites_e": {"Te1": -0.98, "Te2": -0.98, "Te3": -1.16}, "mean_basin_volumes_Å3": {"K": 23.0, "In": 31.1, "Hf": 15.5, "Te": 43.6}}, "structure": {"cell": {"a": 8.803, "b": 4.184, "c": 10.961, "beta": 96.92}, "sites": [["K", "2e", 0.0908, 0.25, 0.176], ["In", "2e", 0.7502, 0.25, 0.4979], ["Hf", "2e", 0.4053, 0.25, 0.831], ["Te", "2e", 0.1318, 0.25, 0.6742], ["Te", "2e", 0.4646, 0.25, 0.3035], ["Te", "2e", 0.6984, 0.25, 0.0071]], "relaxed_in": "r²SCAN+rVV10", "starting_structure": "a calculated one, made by putting other elements into a structure from the Materials Project or the Crystallography Open Database and relaxing it with the learned potential PET-OMat"}, "ground_state": {"method": "r²SCAN+rVV10", "program": "our DFT code", "energy_above_hull_meV_per_atom": 33, "magnetic_order": "none"}, "notes_on_the_results": {"notes": ["The remaining notes are on the crystal's structure and ground state.", "In r²SCAN+rVV10, a gap as narrow as this crystal's is often half the real one, or less."]}, "run_times": {"this_property": ["Our DFT code, r²SCAN+rVV10 single point with Bader charges (12 atoms, 100 k-points): 23 s on 16 vCPUs (Intel Xeon)."]}}